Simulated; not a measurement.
{"formula": "MgV2O4", "space_group": "Cm", "property": "infrared spectrum", "method": {"name": "r²SCAN+U (U = 1 eV on V), from the harmonic vibrations at Γ and the Born charges, with those charges from Berry phases, and with the electronic permittivity in HSE06", "program": "dft", "known_error": "In our tests of r²SCAN on 200 measured infrared and Raman lines of 41 crystals, half of the frequencies were within 1.6% and nine in ten within 7%, soft ones worst, but no intensity was compared with a measurement; none of those tests was on a magnet."}, "notes": ["In our tests HSE06's electronic permittivity was 5% below the measured one in MnO, and 7 to 25% below PBEsol+U's in four oxides.", "By symmetry, the optical modes are 23A′ + 16A″, seen in both Raman and infrared spectra.", "Only a few kinds of bond are examined in naming a mode's motion, so it may also stretch others.", "The lines are at their harmonic, transverse frequencies. Stability away from Γ wasn't calculated. Intensities are areas, averaged over directions and for a mole of the formula as it's written. A relative one has the largest as 100. Brackets give the direction of the field that is absorbed. Only the main shares of the kinetic energy are given.", "The remaining notes are on the crystal's structure and ground state.", "In our tests on oxides, the gap in r²SCAN with a U missed measured ones by 0.5 eV on average, and was about as often too wide as too narrow.", "r²SCAN+U can choose the wrong magnetic order, or give one to a crystal that really has none.", "With a U, an order of the d orbitals can distort a crystal far more than it really does."], "caution": "Some of these results are doubtful; see the notes after them.", "structure": {"cell": {"a": 10.288, "b": 5.924, "c": 5.953, "beta": 124.63}, "sites": [["Mg", "2a", 0, 0, 0], ["Mg", "2a", 0.3761, 0, 0.1272], ["V", "2a", 0.0006, 0, 0.4926], ["V", "2a", 0.6218, 0, 0.8655], ["V", "4b", 0.2474, 0.2461, 0.4946], ["O", "2a", 0.243, 0, 0.2673], ["O", "2a", 0.2435, 0, 0.7252], ["O", "2a", 0.7518, 0, 0.2578], ["O", "2a", 0.7535, 0, 0.73], ["O", "4b", 0.0106, 0.2313, 0.2664], ["O", "4b", 0.4907, 0.2645, 0.7328]], "relaxed_in": "r²SCAN+U (U = 1 eV on V)", "starting_structure": "a calculated one from the Alexandria database"}, "values": {"infrared_active_lines": 39, "strongest_line_cm-1": 435, "its_intensity_km_per_mol": 773, "total_intensity_km_per_mol": 5807, "highest_polar_longitudinal_frequency_cm-1": 760, "lines": [{"frequency_cm-1": 156, "symmetry": "A″ (∥ b)", "relative_intensity": 7, "raman_active": true, "kinetic_energy": "O 92%", "motion": "stretches V–O"}, {"frequency_cm-1": 184, "symmetry": "A″ (∥ b)", "relative_intensity": 0, "raman_active": true, "kinetic_energy": "V 69%, O 17%"}, {"frequency_cm-1": 189, "symmetry": "A′ (⊥ b)", "relative_intensity": 1, "raman_active": true, "kinetic_energy": "V 62%, O 20%, Mg 18%"}, {"frequency_cm-1": 194, "symmetry": "A″ (∥ b)", "relative_intensity": 0, "raman_active": true, "kinetic_energy": "V 79%, O 15%"}, {"frequency_cm-1": 201, "symmetry": "A″ (∥ b)", "relative_intensity": 3, "raman_active": true, "kinetic_energy": "V 70%, O 24%"}, {"frequency_cm-1": 213, "symmetry": "A′ (⊥ b)", "relative_intensity": 6, "raman_active": true, "kinetic_energy": "V 64%, O 21%, Mg 15%"}, {"frequency_cm-1": 220, "symmetry": "A′ (⊥ b)", "relative_intensity": 6, "raman_active": true, "kinetic_energy": "V 67%, O 24%"}, {"frequency_cm-1": 255, "symmetry": "A″ (∥ b)", "relative_intensity": 5, "raman_active": true, "kinetic_energy": "V 43%, Mg 29%, O 28%"}, {"frequency_cm-1": 262, "symmetry": "A′ (⊥ b)", "relative_intensity": 3, "raman_active": true, "kinetic_energy": "Mg 40%, V 31%, O 29%"}, {"frequency_cm-1": 279, "symmetry": "A′ (⊥ b)", "relative_intensity": 3, "raman_active": true, "kinetic_energy": "Mg 45%, V 29%, O 26%"}, {"frequency_cm-1": 286, "symmetry": "A″ (∥ b)", "relative_intensity": 0, "raman_active": true, "kinetic_energy": "V 51%, Mg 32%, O 18%"}, {"frequency_cm-1": 289, "symmetry": "A′ (⊥ b)", "relative_intensity": 2, "raman_active": true, "kinetic_energy": "V 69%, Mg 22%"}, {"frequency_cm-1": 341, "symmetry": "A′ (⊥ b)", "relative_intensity": 0, "raman_active": true, "kinetic_energy": "O 93%"}, {"frequency_cm-1": 351, "symmetry": "A″ (∥ b)", "relative_intensity": 0, "raman_active": true, "kinetic_energy": "O 93%"}, {"frequency_cm-1": 370, "symmetry": "A′ (⊥ b)", "relative_intensity": 2, "raman_active": true, "kinetic_energy": "O 97%", "motion": "stretches V–O"}, {"frequency_cm-1": 372, "symmetry": "A″ (∥ b)", "relative_intensity": 3, "raman_active": true, "kinetic_energy": "O 96%", "motion": "stretches V–O"}, {"frequency_cm-1": 387, "symmetry": "A′ (⊥ b)", "relative_intensity": 33, "raman_active": true, "kinetic_energy": "O 61%, Mg 34%", "motion": "stretches Mg–O"}, {"frequency_cm-1": 396, "symmetry": "A″ (∥ b)", "relative_intensity": 1, "raman_active": true, "kinetic_energy": "O 78%", "motion": "stretches V–O"}, {"frequency_cm-1": 396, "symmetry": "A′ (⊥ b)", "relative_intensity": 62, "raman_active": true, "kinetic_energy": "V 52%, Mg 29%, O 19%"}, {"frequency_cm-1": 403, "symmetry": "A″ (∥ b)", "relative_intensity": 67, "raman_active": true, "kinetic_energy": "O 61%, Mg 25%", "motion": "stretches V–O and Mg–O"}, {"frequency_cm-1": 420, "symmetry": "A″ (∥ b)", "relative_intensity": 93, "raman_active": true, "kinetic_energy": "O 58%, V 33%", "motion": "stretches V–O"}, {"frequency_cm-1": 421, "symmetry": "A′ (⊥ b)", "relative_intensity": 59, "raman_active": true, "kinetic_energy": "O 37%, Mg 36%, V 27%", "motion": "stretches Mg–O"}, {"frequency_cm-1": 435, "symmetry": "A′ (⊥ b)", "relative_intensity": 100, "raman_active": true, "kinetic_energy": "V 43%, O 43%", "motion": "stretches V–O"}, {"frequency_cm-1": 435, "symmetry": "A″ (∥ b)", "relative_intensity": 3, "raman_active": true, "kinetic_energy": "O 44%, V 31%, Mg 25%"}, {"frequency_cm-1": 439, "symmetry": "A′ (⊥ b)", "relative_intensity": 8, "raman_active": true, "kinetic_energy": "O 50%, V 29%, Mg 22%"}, {"frequency_cm-1": 469, "symmetry": "A′ (⊥ b)", "relative_intensity": 0, "raman_active": true, "kinetic_energy": "Mg 48%, V 29%, O 23%"}, {"frequency_cm-1": 479, "symmetry": "A′ (⊥ b)", "relative_intensity": 4, "raman_active": true, "kinetic_energy": "O 83%"}, {"frequency_cm-1": 480, "symmetry": "A″ (∥ b)", "relative_intensity": 9, "raman_active": true, "kinetic_energy": "O 82%", "motion": "stretches V–O"}, {"frequency_cm-1": 491, "symmetry": "A′ (⊥ b)", "relative_intensity": 0, "raman_active": true, "kinetic_energy": "O 70%, V 24%"}, {"frequency_cm-1": 508, "symmetry": "A″ (∥ b)", "relative_intensity": 0, "raman_active": true, "kinetic_energy": "O 86%", "motion": "stretches V–O"}, {"frequency_cm-1": 509, "symmetry": "A′ (⊥ b)", "relative_intensity": 5, "raman_active": true, "kinetic_energy": "O 84%", "motion": "stretches V–O"}, {"frequency_cm-1": 552, "symmetry": "A′ (⊥ b)", "relative_intensity": 54, "raman_active": true, "kinetic_energy": "O 91%", "motion": "stretches V–O"}, {"frequency_cm-1": 555, "symmetry": "A″ (∥ b)", "relative_intensity": 69, "raman_active": true, "kinetic_energy": "O 91%", "motion": "stretches V–O"}, {"frequency_cm-1": 573, "symmetry": "A′ (⊥ b)", "relative_intensity": 70, "raman_active": true, "kinetic_energy": "O 88%", "motion": "stretches V–O"}, {"frequency_cm-1": 594, "symmetry": "A′ (⊥ b)", "relative_intensity": 40, "raman_active": true, "kinetic_energy": "O 81%", "motion": "stretches Mg–O and V–O"}, {"frequency_cm-1": 604, "symmetry": "A″ (∥ b)", "relative_intensity": 15, "raman_active": true, "kinetic_energy": "O 83%", "motion": "stretches Mg–O and V–O"}, {"frequency_cm-1": 625, "symmetry": "A′ (⊥ b)", "relative_intensity": 6, "raman_active": true, "kinetic_energy": "O 87%", "motion": "stretches V–O and Mg–O"}, {"frequency_cm-1": 640, "symmetry": "A′ (⊥ b)", "relative_intensity": 7, "raman_active": true, "kinetic_energy": "O 95%", "motion": "stretches V–O"}, {"frequency_cm-1": 684, "symmetry": "A′ (⊥ b)", "relative_intensity": 2, "raman_active": true, "kinetic_energy": "O 99%", "motion": "stretches V–O"}]}, "ground_state": {"method": "r²SCAN+U", "program": "dft", "energy_above_hull_meV_per_atom": 38, "magnetic_order": "antiferromagnetic"}, "notes_on_the_results": {"notes": ["The second strongest line, at 420 cm⁻¹, is 93% as strong as the strongest, so a small error could make them change places.", "The Born charges, as means over directions and each element's atoms, are 2.12 for Mg, 3.40 for V and −2.23 for O. A line's dipole needn't follow from the mean Born charges, since their principal values run from 1.78 to 2.61 for Mg, from 2.28 to 4.30 for V and from −3.57 to −1.50 for O.", "The remaining notes are on the crystal's structure and ground state.", "The crystal's structure is within 0.1 Å of space group R3m.", "The crystal's relaxation began in space group R3m with 14 atoms in the primitive cell, and didn't keep that symmetry.", "The crystal lies 38 meV per atom above another structure of this formula, one from the Materials Project in space group I4_1/a."]}, "run_times": {"this_property": ["r²SCAN+U finite-difference Γ-point phonons with their ground state (28 atoms, 81 k-points, spin-polarised): 36 min on 16 vCPUs (AMD EPYC).", "r²SCAN+U single point with Berry-phase polarisation, 51 runs (28 atoms, 7×7×7 k-mesh, spin-polarised): 71 s to 6.0 min each on 16 vCPUs (AMD EPYC), summing to 2.8 h.", "HSE06 single point (28 atoms, 30 k-points, spin-polarised): 13 min on 16 vCPUs (AMD EPYC).", "HSE06 DFPT permittivity and Born charges with their ground state (28 atoms, 30 k-points, further k-points of its own for the field's response, spin-polarised): 14 min on 32 vCPUs (AMD EPYC).", "Together these used 66 vCPU-hours."]}}